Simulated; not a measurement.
{"formula": "NaPdPu2S4", "space_group": "Cmcm", "property": "band gap", "method": {"name": "HSE06, without phonons or spin–orbit coupling", "program": "dft"}, "notes": ["HSE06 exaggerates a metal's splitting of the spins, and can make a half-metal of one that really has no such gap, or no moments.", "The calculation keeps the crystal's symmetry, so it could miss a gap that needs orbitals or charges to order, or atoms to pair.", "Spin–orbit coupling, which is left out, can open a gap in a partly filled 4d or 5d shell.", "The remaining notes are on the crystal's structure and ground state.", "A partly filled 5f shell has several states in r²SCAN, and a calculation can end in one that is up to 0.1 eV per atom above the lowest, with another gap and another ranking of the magnetic orders. In our tests, r²SCAN's volumes for metals with moments on plutonium ran from 6% too small to 10% too large.", "The ground state's moments on plutonium are the spins alone, without the orbital moments that spin–orbit coupling brings. The real moments on plutonium, and their order, may be quite different, and in many such metals they vanish.", "DFT can miss strong correlation in the 5f bands of plutonium, so the real states at the Fermi level may be quite different.", "r²SCAN can give a metal moments that are too large, or that the real one lacks, and can choose the wrong order."], "caution": "Some of these results are doubtful; see the notes after them.", "values": {"band_gap_eV": 0.0, "gap_of_one_spin_eV": 2.18}, "structure": {"cell": {"a": 3.952, "b": 13.382, "c": 13.798}, "sites": [["Na", "4c", 0, 0.1161, 0.25], ["Pd", "4c", 0, 0.8442, 0.25], ["Pu", "8f", 0, 0.367, 0.0672], ["S", "4a", 0, 0, 0], ["S", "4c", 0, 0.4503, 0.25], ["S", "8f", 0, 0.2705, 0.6105]], "relaxed_in": "r²SCAN", "starting_structure": "a calculated one from the Alexandria database"}, "ground_state": {"method": "r²SCAN", "program": "dft", "energy_above_hull_meV_per_atom": 78, "band_gap_eV": 0.0, "band_gap_with_spin_orbit_eV": 0.0, "magnetic_order": "ferrimagnetic"}, "notes_on_the_results": {"notes": ["It is a half-metal in HSE06: the minority spin has a gap of 2.18 eV, with the Fermi level about 0.2 eV above the gap's lower edge.", "In r²SCAN it isn't a half-metal."], "on_the_method": {"known_error": "In our tests HSE06 and r²SCAN disagreed on which magnets are half-metals, as on Co₂MnSi and Co₂FeSi, and we have no test of one spin's gap against measurement."}}, "run_times": {"this_property": ["HSE06 single point with band energies (16 atoms, 40 k-points, bands at 9 k-points, spin-polarised): 57 min on 16 vCPUs (Intel Xeon).", "HSE06 single point with band energies (16 atoms, 40 k-points, bands at 9 k-points, spin-polarised): 8.3 min on 32 vCPUs (Intel Xeon).", "PBEsol+U single point, 3 runs (16 atoms, 12 k-points, spin-polarised): 25 s to 2.9 min each on 4 vCPUs (Intel Xeon), summing to 4.2 min.", "PBEsol+U search for the lowest filling of the orbitals (16 atoms, 12 k-points, spin-polarised, light settings): 3.1 min on 4 vCPUs (Intel Xeon).", "Together these used 20 vCPU-hours."]}}